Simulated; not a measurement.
{"fragment": "HiPr-amd", "formula": "C8H18N2", "abbreviations": {"HiPr-amd": "N,N'-diisopropylacetamidine, C8H18N2"}, "face": "η₂-CuAl(001)", "about": "Part of a network of reactions for the thermal atomic layer deposition of CuAl on itself. The slab was cut from the crystal at rev-vdW-DF2's lattice (a = 12.064, b = 4.085, c = 6.914 Å), and is 11.3 Å thick, with its lowest 70% of atoms held and Al and Cu outermost. That cell is monoclinic, with β = 124.9°. In rev-vdW-DF2 it had the lowest surface energy of 43 endings of 6 low-index faces that aren't polar, each in its smallest cell, at chemical potentials midway between those of the film's equilibria with its two neighbouring solids. In rev-vdW-DF2's tests of this slab with Cl, CO and an adatom, a finer k-mesh than the energies' moved an energy of adsorption by up to 0.02 eV (1.6%), a wider cell (where the site was the same) by 0.01 eV (1.1%), and more held layers by 0.05 eV (3.6%), where the percentages are of those energies' mean size. The film is taken to be this form of the crystal, though it may grow in another, or be amorphous.", "method": "Plane-wave PAW DFT. rev-vdW-DF2 made the structures and vibrations, from starts that learned potentials proposed, and r²SCAN+rVV10, optB88-vdW and RPBE are single points on those structures. optB88-vdW is close kin to rev-vdW-DF2, so their agreement shows little, and RPBE has no dispersion, so it binds large fragments too weakly. A star marks what is adsorbed. Each fragment is alone in its cell on a clean face, where a film that grows is crowded and rough. Energies are electronic, with no zero-point energy unless they say so. The slab is Al72Cu66, with its lowest 96 atoms held, in a cell of 1.48 nm² by 30 Å, with a dipole correction. Its k-mesh is 2×2 shifted for structures and 3×3 shifted for energies, which are extrapolated from a Gaussian smearing of 0.2 eV. Each energy had a search for lower electronic states. rev-vdW-DF2's also tested for a magnet, and the other methods have spin only where it found one. Free molecules and solids were relaxed in rev-vdW-DF2 too, in cells and meshes of their own, and each method has one cutoff for them and the slab. Atoms count as bonded within 1.22 times the sum of their covalent radii plus 0.1 Å, and hollows of different stacking aren't told apart. Wavenumbers are with the slab held still, so by the reduced mass the stretch of a bond to one of its atoms is too low, by up to about half where that atom is much the lighter.", "search": "The learned potential PET-MAD relaxed 112 starts, which were made by docking it at random sites. It then tried 96 changes to the lowest. Another learned potential relaxed 144 more starts. DFT relaxed 4 of the proposed structures.", "known_errors": ["Against 9 binding energies of H, O and small molecules on Ru, Rh and Ir, derived from measurements, the mean absolute error was 0.33 eV (29% of the mean size) in rev-vdW-DF2, 0.49 (43%) in r²SCAN+rVV10, 0.33 (29%) in optB88-vdW and 0.29 (25%) in RPBE. In rev-vdW-DF2, all of them were too strong. RPBE's error is mostly that of NH₃ and two alkanes, which it binds too weakly or not at all. In rev-vdW-DF2, 7 differences between them of over 0.2 eV (0.61 on average) were 25% off, and 100% had the right sign. So rev-vdW-DF2 missed our pass mark (0.2 eV and 25%, with differences under 50% off and 85% right in sign). Trends between faces are barely tested. No measured case had a halogen, a precursor or a large ligand, or was on Mo or a compound.", "A random 75 early fragments were searched again, about three times as hard and from another seed. In rev-vdW-DF2 that found a state over 0.1 eV lower (3% of a mean formation energy) in 6 of them, by at most 0.8 eV. The larger ones among them had had about 50 to 65 starts on PET-MAD, where later ones have 112."], "adsorption_energy_eV": {"reaction": "HiPr-amd(g) → HiPr-amd*", "rev-vdW-DF2": -1.96, "r²SCAN+rVV10": -2.04, "optB88-vdW": -2.2, "RPBE": -0.18, "range": "2.02 eV, 127% of their mean size (0.24 eV without RPBE)", "signs": "agree"}, "formation_energy_eV": {"reaction": "8 CH4(g) + 2 NH3(g) → HiPr-amd* + 10 H2(g)", "rev-vdW-DF2": 4.73, "r²SCAN+rVV10": 5.56, "optB88-vdW": 4.43, "RPBE": 8.07, "range": "3.64 eV, 64% of their mean size (1.13 eV without RPBE)", "signs": "agree"}, "desorption": {"about": "Whole, by detailed balance with an ideal gas, assuming that every collision sticks with no barrier, on 15 sites a nm². It may react sooner. The adsorbate's atoms vibrate harmonically on a rigid slab, with imaginary modes and those under 50 cm⁻¹ raised to that, which understates the entropy of what is loosely bound.", "°C": [200, 300, 400], "rev-vdW-DF2_zero_point_change_on_adsorbing_eV": 0.02, "free_energy_of_adsorption_at_10_Pa_eV": {"rev-vdW-DF2": [-0.36, -0.03, 0.3], "r²SCAN+rVV10": [-0.44, -0.11, 0.22], "optB88-vdW": [-0.61, -0.27, 0.05]}, "log10_rate_constant_per_s": {"rev-vdW-DF2": [0.0, 3.5, 6.0], "r²SCAN+rVV10": [-0.9, 2.8, 5.4], "optB88-vdW": [-2.6, 1.4, 4.2], "range": [2.6, 2.1, 1.8]}, "unbound_at_this_structure_or_too_weakly_bound_for_a_rate_in": ["RPBE"]}, "in_rev-vdW-DF2": {"bonded": "C to 1 Al; N to 1 Al (×2)", "bonds_to_the_slab_Å": {"C5–Al(s)": [2.09], "N6–Al(s)": [1.88], "N17–Al(s)": [2.06]}, "own_bonds_Å": {"C1–C5": 1.54, "C5–N6": 1.45, "N6–C7": 1.48, "C7–C9": 1.54, "C7–C13": 1.53, "C5–N17": 1.61, "N17–C19": 1.51, "C19–C21": 1.53, "C19–C25": 1.52}, "bader_charge_e": -1.57, "bader_charges_e": {"C1": 0.01, "C5": 0.0, "N6": -1.34, "C7": 0.36, "C9": 0.01, "C13": 0.01, "N17": -1.12, "C19": 0.3, "C21": 0.01, "C25": 0.01}, "work_function_eV": {"clean": 4.1, "with_it": 3.53}, "largest_move_of_a_slab_atom_Å": 0.43, "wavenumbers_cm-1": "47 69 75 99 102 137 150 167 186 218 224 233 241 251 267 287 320 339 376 390 402 425 479 548 562 605 686 811 824 863 896 897 910 923 933 955 1005 1020 1058 1074 1093 1109 1124 1151 1159 1173 1281 1288 1310 1317 1339 1348 1358 1361 1364 1378 1417 1420 1427 1431 1434 1440 1445 1447 1448 1454 2902 2907 2915 2922 2925 2935 2947 2961 2975 2986 2986 2987 2998 3006 3010 3033 3043 3219", "poses_and_their_eV_above_it_on_the_structures_mesh": [["C to 1 Al; N to 1 Al (×2)", 0.0], ["C to 1 Al; N to 1 Al (×2)", 0.05], ["N to 1 Al (×2)", 0.32], ["N to 1 Al", 0.42]], "structure_Å": "C1 0.00 0.00 2.99; H2 0.38 0.05 4.02; H3 -0.89 0.65 2.93; H4 -0.35 -1.03 2.82; C5 1.01 0.38 1.89; N6 2.27 -0.34 1.94; C7 2.77 -0.83 3.24; H8 2.41 -0.17 4.04; C9 2.30 -2.26 3.54; H10 2.70 -2.95 2.78; H11 2.65 -2.60 4.52; H12 1.20 -2.35 3.52; C13 4.30 -0.81 3.30; H14 4.71 0.18 3.06; H15 4.64 -1.09 4.31; H16 4.74 -1.53 2.59; N17 1.17 1.98 1.96; H18 0.19 2.27 1.83; C19 1.59 2.57 3.28; H20 1.31 1.85 4.06; C21 0.81 3.86 3.52; H22 1.09 4.30 4.50; H23 1.04 4.61 2.74; H24 -0.27 3.68 3.53; C25 3.10 2.81 3.36; H26 3.39 3.67 2.74; H27 3.66 1.93 3.01; H28 3.39 3.02 4.40; Al(s) -0.05 0.05 0.12; Al(s) 3.09 -0.82 0.31; Al(s) 1.95 2.78 0.22"}, "run_times": ["a search for a fragment's poses with the learned potential PET-MAD (166 atoms): 2,021 s on 16 vCPUs (AMD EPYC).", "relaxations with a learned potential, and not DFT (166 atoms): 28 s on one shared H100.", "rev-vdW-DF2 relaxation of a slab, 5 runs (138 to 166 atoms): 83 to 580 s each on 16 vCPUs (AMD EPYC, Intel Xeon).", "rev-vdW-DF2 single point on a slab, with a search for lower electronic states, 3 runs (138 to 166 atoms): 58 to 892 s each on 16 vCPUs (AMD EPYC, Intel Xeon).", "r²SCAN+rVV10 single point on a slab, with a search for lower electronic states, 2 runs (138 to 166 atoms): 311 to 472 s each on 16 vCPUs (AMD EPYC, Intel Xeon).", "optB88-vdW single point on a slab, with a search for lower electronic states, 2 runs (138 to 166 atoms): 97 to 238 s each on 16 vCPUs (AMD EPYC, Intel Xeon).", "RPBE single point on a slab, with a search for lower electronic states, 2 runs (138 to 166 atoms): 100 to 166 s each on 16 vCPUs (AMD EPYC, Intel Xeon).", "rev-vdW-DF2 force constants of an adsorbate by finite differences in the DFT code, 5 runs (166 atoms): 1,117 to 2,561 s each on 16 vCPUs (AMD EPYC, Intel Xeon)."]}